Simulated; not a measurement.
{"formula": "Ca2ZnBiSb", "space_group": "Cmc2_1", "property": "band gap under pressure", "method": {"name": "r²SCAN+rVV10, from cells of slightly less and more volume with the shape and atoms relaxed, at 0 K", "program": "dft", "known_error": "In our tests of r²SCAN on nine mostly stiff crystals without moments, the gap's dE/d ln V was on average 1.0 eV from the measured one and its dE/dP 7 meV per GPa, though a soft crystal's error per GPa can be many times that."}, "notes": ["The remaining notes are on the crystal's structure and ground state.", "Without spin–orbit coupling, the gap in r²SCAN+rVV10 of a compound of Pb, Bi or Po can be far wider than the real one, as it is in PbTe and Bi₂Te₃.", "With spin–orbit coupling a gap in r²SCAN+rVV10 is usually too narrow, so it needn't be nearer the real one than the gap without."], "caution": "Some of these results are doubtful; see the notes after them.", "structure": {"cell": {"a": 4.579, "b": 17.199, "c": 7.186}, "sites": [["Ca", "4a", 0, 0.0167, 0], ["Ca", "4a", 0, 0.1993, 0.2861], ["Zn", "4a", 0, 0.4101, 0.16], ["Bi", "4a", 0, 0.1705, 0.7607], ["Sb", "4a", 0, 0.4324, 0.779]], "relaxed_in": "r²SCAN+rVV10", "starting_structure": "a calculated one from the Open Quantum Materials Database"}, "values": {"gap_slope_with_pressure_meV_per_GPa": -90.3, "gap_slope_with_log_volume_eV": 3.44, "least_direct_gap_slope_with_log_volume_eV": 0.9, "hydrostatic_bulk_modulus_GPa": 38.1}, "ground_state": {"method": "r²SCAN+rVV10", "program": "dft", "energy_above_hull_meV_per_atom": 0, "band_gap_eV": 0.3, "band_gap_with_spin_orbit_eV": 0.0, "magnetic_order": "none"}, "notes_on_the_results": {"notes": ["With 1% less and more volume (steps of 0.01 in ln V), and the shape and atoms relaxed, the pressure changes by +0.39 and −0.37 GPa, which is a bulk modulus of 38.1 GPa. Each 1% of volume changes a by 0.13%, b by 0.29% and c by 0.58%.", "The r²SCAN+rVV10 gap changes by −33 meV when squeezed and by +36 meV when stretched, so dE/d ln V is 3.44 eV and dE/dP is −90.3 meV per GPa.", "The least direct gap changes by −8 meV when squeezed and by +10 meV when stretched, so its dE/d ln V is 0.90 eV and its dE/dP is −23.6 meV per GPa.", "A slope of under 1 eV in the volume is within the method's error, so even its sign is unsure.", "Spin–orbit coupling closes the gap in r²SCAN+rVV10, so these values, which leave it out, may be far off."]}, "run_times": {"this_property": ["r²SCAN+rVV10 relaxation in a fixed cell, 8 runs (10 atoms, 160 k-points): from 12 s (1 step) to 34 s (5 steps) on 16 vCPUs (AMD EPYC), summing to 3.1 min.", "r²SCAN+rVV10 single point with band energies, 3 runs (10 atoms, 120 k-points, bands at 84 k-points): 19 to 33 s each on 16 vCPUs (AMD EPYC), summing to 81 s.", "Together these used 72 vCPU-minutes."]}}